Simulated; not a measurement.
{"formula": "MnCr2SbO8", "space_group": "Cmmm", "property": "band gap", "method": {"name": "HSE06, without phonons or spin–orbit coupling", "program": "The DFT code, with its own PAW data", "known_error": "In our tests on 44 magnetic insulators of 3d metals, HSE06 missed the measured gap, mostly an edge of absorption, by 0.7 eV on average, and was usually too wide."}, "notes": ["HSE06 can hold up moments and open a false gap in a compound that is really a metal, as many with one d electron or a mixed valence are.", "HSE06 with spin–orbit coupling isn't set up here for magnets.", "Spin–orbit coupling, which is left out, may change this gap.", "The remaining notes are on the crystal's structure and ground state.", "r²SCAN+U can choose the wrong magnetic order, or give one to a crystal that really has none."], "caution": "The crystal's structure or ground state is in some doubt; see the notes after the results.", "values": {"band_gap_eV": 0.44, "gap_type": null, "least_direct_gap_eV": null, "band_gap_with_spin_orbit_eV": null, "sizes_of_the_largest_moments_within_atomic_spheres_μB": {"Mn": 2.66, "Cr": 2.31, "O": 0.31}}, "structure": {"cell": {"a": 6.327, "b": 6.399, "c": 5.967}, "sites": [["Mn", "2a", 0, 0, 0], ["Cr", "4l", 0, 0.5, 0.2414], ["Sb", "2d", 0, 0, 0.5], ["O", "4g", 0.3016, 0, 0], ["O", "4h", 0.3088, 0, 0.5], ["O", "8n", 0, 0.1946, 0.2406]], "relaxed_in": "r²SCAN+U (U = 1.7 eV on Mn and 1 eV on Cr)", "starting_structure": "a calculated one from the Alexandria database"}, "ground_state": {"method": "r²SCAN+U", "program": "dft", "energy_above_hull_meV_per_atom": 19, "band_gap_eV": 0.0, "band_gap_with_spin_orbit_eV": 0.0, "magnetic_order": "ferrimagnetic", "kind_of_order_is_decided_in_this_method": false}, "notes_on_the_results": {"notes": ["By itself the majority spin has a gap of 0.44 eV, and the minority spin one of 2.97.", "The band edges were sought over the whole zone, but the least direct gap wasn't.", "HSE06's state is the lowest that the DFT code found in a search among other orbitals, spin states and valences, in the ground state's cell and magnetic order.", "It lies 3.0 meV per atom below the state that HSE06 reaches without a search, which has no gap.", "Atoms of O whose moments are alike in size in r²SCAN+U, at about 0.13 μB, have from 0.01 to 0.31 μB in it.", "Its electrons have less symmetry than the structure, which wasn't relaxed in that state.", "A distortion would probably widen the gap.", "The search can miss a lower state, and doesn't try orders of the charges or orbitals that need a larger cell.", "The gap is from a k-mesh of 108 points, and changes by under 1% on one of 256.", "The remaining notes are on the crystal's structure and ground state.", "The magnetic order is undecided, since the lowest states are too close to rank with confidence.", "The ground state's Fermi level lies about 0.7 eV below a gap of about 0.4 eV, with 1 hole between them for every 12 atoms.", "The crystal comes out as a metal with its U, which suits insulators: a U favours moments, and an order of charges or orbitals that would open a gap can be missed."]}, "run_times": {"this_property": ["HSE06 single point (12 atoms, 108 k-points, spin-polarised): 55 s on 16 vCPUs (Intel Xeon).", "HSE06 search for a lower state of the electrons (12 atoms, 108 k-points, spin-polarised): 7.2 min on 16 vCPUs (Intel Xeon).", "HSE06 single point with a search for the band edges (12 atoms, 108 k-points, spin-polarised): 35 s on 16 vCPUs (Intel Xeon).", "HSE06 single point with a search for the band edges, on a denser k-mesh (12 atoms, 256 k-points, spin-polarised): 80 s on 16 vCPUs (Intel Xeon).", "Together these used 2.7 vCPU-hours."]}}